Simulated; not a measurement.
{"formula": "BiAm3O3", "space_group": "C2/m", "property": "magnetic ordering temperature, exchange couplings and magnons", "method": {"name": "r²SCAN linear response, with a classical Monte Carlo", "program": "The DFT code and UppASD 6.0.2", "known_error": "Our tests had too few crystals with such spins to give its error, but a weak ferromagnet's temperature can be over ten times too high."}, "notes": ["These values belong to the calculated collinear order, which may well not be the real one, and another order would have others.", "The spins are turned slightly, with all the electrons free to relax, and the energy is mapped on E = −Σ J e·e over pairs of unit vectors, so a positive J favours parallel spins.", "The response is on a k-mesh of 400 points, with 152 empty bands and a smearing of 0.1 eV.", "The Curie–Weiss temperature is much rougher than an ordering temperature, and can have the wrong sign where couplings compete.", "An element's sites are numbered as they come in the structure.", "The remaining notes are on the crystal's structure and ground state.", "Nearly all the compounds of Am from which the hull is built are copies of like elements' compounds, so a missing competing phase is likelier than usual.", "A partly filled 5f shell has several states in r²SCAN, and a calculation can end in one that is up to 0.1 eV per atom above the lowest, with another gap and another ranking of the magnetic orders. In our tests, r²SCAN's volumes for metals with moments on americium ran from 4 to 15% too large. In our tests against measurement, r²SCAN bound trivalent americium too weakly, by about 0.8 eV for each Am atom, and tetravalent by 0.4. So it can make americium divalent where it really isn't.", "The ground state's moments on americium are the spins alone, without the orbital moments that spin–orbit coupling brings. In trivalent americium, the usual kind, the orbital moment cancels the spin, so americium may really have no moment.", "DFT can miss strong correlation in the 5f bands of americium, so the real states at the Fermi level may be quite different.", "Without a U, r²SCAN can turn an insulating oxide or halide with moments into a metal.", "r²SCAN can give a metal moments that are too large, or that the real one lacks, and can choose the wrong order."], "caution": "Some of these results are doubtful; see the notes after them.", "structure": {"cell": {"a": 13.91, "b": 3.895, "c": 12.279, "beta": 119.42}, "sites": [["Bi", "4i", 0.1159, 0, 0.1735], ["Am", "4i", 0.1538, 0, 0.7026], ["Am", "4i", 0.3784, 0, 0.0645], ["Am", "4i", 0.3716, 0, 0.5965], ["O", "4i", 0.1708, 0, 0.5213], ["O", "4i", 0.1937, 0, 0.9047], ["O", "4i", 0.4383, 0, 0.3016]], "relaxed_in": "r²SCAN", "starting_structure": "a guess, made by putting other elements into another crystal's structure, with its cell estimated from like compounds, by learned potentials and a fit to DFT's volumes"}, "values": {"curie_temperature_K": null}, "ground_state": {"method": "r²SCAN", "program": "dft", "energy_above_hull_meV_per_atom": 0, "magnetic_order": "ferromagnetic"}, "notes_on_the_results": {"notes": ["Because of the f moments of Am, none of the figures below is given as a value.", "An oxide or a halide without a gap is often a false metal, whose couplings can be far from the real crystal's.", "In this calculation it is a metal. Its spins are Am1 6.10, Am2 6.18 and Am3 6.20 μB, with what they induce around them. The moments on Bi (0.24 μB), O1 (0.12 μB), O2 (0.12 μB) and O3 (0.11 μB) count as induced, and not as spins. Spin–orbit coupling is left out, and the functional describes the f moments of Am badly, so what follows may be far from the truth.", "The chief couplings in meV, each with the first atom's number of such neighbours: Am3–Am3 +11.8 (2 at 3.60 Å); Am1–Am2 +11.1 (2 at 3.66 Å), +18.5 (1 at 3.98 Å); Am2–Am2 +8.9 (2 at 3.67 Å), +12.7 (2 at 3.89 Å); Am1–Am3 +24.3 (1 at 3.84 Å), +8.1 (2 at 3.98 Å), +6.7 (2 at 4.02 Å); Am1–Am1 +10.0 (2 at 3.89 Å); Am2–Am3 +14.5 (1 at 3.90 Å). They are chosen by strength, number and nearness, and the strongest left out is Am3–Am3 +11.6 (2 at 3.89 Å).", "All of one atom's couplings add up to: Am1 +133, Am2 +146, Am3 +137 meV. The model fades them out between 7 and 14 Å, and each sum is of the faded ones, though the chief couplings are given whole. Couplings that aren't listed change these sums markedly.", "In the model this order is stable against every small turn, so no spiral, canting or other order lies lower.", "In a classical Monte Carlo (UppASD) it orders at 426 K, against 537 K in mean field. The Curie–Weiss temperature is +536 K.", "Magnons, by UppASD's linear spin-wave theory without anisotropy: their band is 61 meV wide, and the stiffness D of ħω = Dq² is 135 meV Å², the geometric mean of three principal values that run from 94 to 170. That is an exchange stiffness A of 6.9 pJ/m. The higher magnons would be broadened by the electrons' spin flips.", "The remaining notes are on the crystal's structure and ground state.", "Spin–orbit coupling takes the ground state's density of states at the Fermi level from 0.62 to 0.76 per eV per atom."]}, "run_times": {"this_property": ["r²SCAN single point (14 atoms, 54 k-points, spin-polarised, light settings): 97 s on 4 vCPUs (Intel Xeon).", "r²SCAN single point with exchange couplings (14 atoms, 400 k-points, spin-polarised): 2.0 h on 32 vCPUs (Intel Xeon).", "UppASD, classical Heisenberg Monte Carlo temperature scan with the model's ground state and spin waves (6 spins and 706 couplings per cell, supercells of some thousands of spins): 28 s on 16 vCPUs (AMD EPYC).", "Together these used 66 vCPU-hours."]}}